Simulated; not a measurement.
{"formula": "K3PdPu2O9", "space_group": "P-3m1", "property": "relaxed structure and formation energy", "method": {"name": "r²SCAN", "program": "dft", "known_error": "On compounds of Pa to Cm in our tests, with or without rVV10, it missed over 50 measured formation enthalpies by 0.07 to 0.08 eV per atom and 147 volumes by 2.2% on average."}, "notes": ["A learned potential took the relaxation's first steps, and DFT finished it. No distortion of lower symmetry was looked for, except any that an order of spins or orbitals brings, so the crystal may be unstable against one.", "The values with spin–orbit coupling rest on a further run, with no atom moved and the spins started along c. All the others leave it out. With Pa to Cm we haven't tested the coupling's effect on the formation energy against measurement, and it can differ much between functionals and between programs.", "The hull is built from a list of measured and predicted phases of these elements, in the same method. Most of those were relaxed by a learned potential and then loosely by DFT, which in a few left the potential's cell as it was.", "In our tests the cohesive energies of 22 transition metals missed by 0.4 eV per atom on average, and a compound carries its elements' errors in proportion.", "In our tests the cohesive energies of Th to Cm missed by up to 1 eV per atom.", "The density takes Pu's mass number as 244.", "The states at the Fermi level are averaged over about 0.1 eV.", "A label such as K1 counts that element's sites, in the structure's order.", "The formation energy is relative to bcc K, fcc Pd (ferromagnetic in r²SCAN, unlike the real metal; the moments lower that metal by about 10 meV per Pd atom), distorted δ-Pu (not its usual form, antiferromagnetic in r²SCAN, unlike the real metal) and O₂ molecules.", "Our list of phases has no other structure of this formula, so none was compared.", "A partly filled 5f shell has several states in r²SCAN, and a calculation can end in one that is up to 0.1 eV per atom above the lowest, with another gap and another ranking of the magnetic orders.", "The moments on plutonium are the spins alone, without the orbital moment, which opposes the spin and is usually as large or larger. The real moments on plutonium, and their order, may be quite different, or they may vanish.", "Plutonium has no stable isotope, so this crystal is radioactive.", "r²SCAN puts the filled 5f levels of plutonium too high and the empty ones too low, which can close a gap, and then makes its magnetic order unreliable.", "Without a U, r²SCAN can turn an insulating oxide or halide with moments into a metal.", "r²SCAN can give a metal moments that are too large, or that the real one lacks, and can choose the wrong order."], "caution": "Some of these results are doubtful; see the notes after them.", "values": {"formation_energy_eV_per_atom": -2.136, "energy_above_hull_meV_per_atom": 85, "cohesive_energy_eV_per_atom": 4.72, "band_gap_eV": 0.0, "states_at_fermi_level_per_eV_per_atom": 0.22, "unenhanced_sommerfeld_coefficient_mJ_per_K2_per_mol_of_atoms": 0.52, "density_g_per_cm3": 6.72, "volume_Å3_per_atom": 14.09, "magnetic_order": "ferromagnetic", "kind_of_order_is_decided_in_this_method": true, "net_moment_μB_per_formula_unit": 5.0, "formation_energy_with_spin_orbit_eV_per_atom": -2.202, "band_gap_with_spin_orbit_eV": 0.0, "states_at_fermi_level_with_spin_orbit_per_eV_per_atom": 0.31, "dimensions_of_bonding": 3, "is_polar": false, "nearest_neighbours_Å": {"Pu–O": 2.02, "Pd–O": 2.06, "K–O": 2.9}, "neighbours": {"K1": "12 O (6 at 2.90 and 6 at 2.92 Å) [KO₁₂ cuboctahedron]", "K2": "12 O (6 at 2.92, 3 at 2.93 and 3 at 2.94 Å) [KO₁₂ cuboctahedron]", "Pd": "6 O at 2.06 Å [PdO₆ octahedron]", "Pu": "6 O (3 at 2.02 and 3 at 2.12 Å) [PuO₆ octahedron, angles 87 to 94°]", "O1": "2 Pu at 2.12 Å (180° apart) and 4 K (2 at 2.92 and 2 at 2.94 Å)", "O2": "1 Pu at 2.02 Å, 1 Pd at 2.06 Å and 4 K (1 at 2.90, 2 at 2.92 and 1 at 2.93 Å)"}, "shortest_distances_of_other_pairs_Å": {"K–Pu": 3.47, "K–Pd": 3.57}, "lowest_mixture_of_other_formulas": [{"formula": "K2Pu2O7", "space_group": "P-1", "share_of_atoms": 0.57, "formation_energy_eV_per_atom": -2.639, "structure_is_by_analogy": true}, {"formula": "K2PuO4", "space_group": "I4/mmm", "share_of_atoms": 0.207, "formation_energy_eV_per_atom": -2.475, "structure_is_from": "the Materials Project"}, {"formula": "KPd2O3", "space_group": "R-3m", "share_of_atoms": 0.133, "formation_energy_eV_per_atom": -0.924, "structure_is_from": "the Materials Project"}, {"formula": "K2Pd3O7", "space_group": "Pnma", "share_of_atoms": 0.089, "formation_energy_eV_per_atom": -0.888, "structure_is_by_analogy": true}], "energy_above_that_mixture_meV_per_atom": 85}, "structure": {"cell": {"a": 5.834, "c": 7.174}, "sites": [["K", "1a", 0, 0, 0], ["K", "2d", "1/3", "2/3", 0.3362], ["Pd", "1b", 0, 0, 0.5], ["Pu", "2d", "1/3", "2/3", 0.8201], ["O", "3e", 0.5, 0, 0], ["O", "6i", 0.1646, 0.8354, 0.6687]], "relaxed_in": "r²SCAN", "before_relaxation": {"source": "a calculated one from the Alexandria database", "space_group": "P-3m1", "cell": {"a": 5.915, "c": 7.279}, "sites": [["K", "1a", 0, 0, 0], ["K", "2d", "1/3", "2/3", 0.3413], ["Pd", "1b", 0, 0, 0.5], ["Pu", "2d", "1/3", "2/3", 0.8256], ["O", "3e", 0.5, 0, 0], ["O", "6i", 0.1701, 0.8299, 0.6722]]}}, "notes_on_the_results": {"notes": ["Through its 6 O, Pd shares corners with 6 Pu. Through its 6 O, Pu shares corners with 3 Pd and 3 Pu (Pu–O–Pu 180°). That count leaves out K.", "The Pd ions lie on a symmetry axis and, by a rough count from the net moment, may have their d level partly filled, and no run started from a Jahn–Teller distortion that alternates from ion to ion. So r²SCAN could have missed a gap that needs such a distortion, or an order of the orbitals or charges."]}, "run_times": {"relaxation_and_ground_state": ["The learned potential PET-OMat, first guess at the structure, which DFT may not use (15 atoms): 11 s on 4 vCPUs (AMD EPYC).", "r²SCAN single point, 7 runs (15 atoms): from 5 s (100 k-points, light settings) to 28 s (100 k-points, spin-polarised, light settings) on 4 vCPUs (AMD EPYC), summing to 1.8 min.", "r²SCAN single point, 23 runs (spin-polarised): from 7 s (30 atoms, 50 k-points, light settings) to 5.5 min (60 atoms, 48 k-points, light settings) on 16 vCPUs, summing to 20 min.", "r²SCAN relaxation, 4 runs (spin-polarised): from 87 s (15 atoms, 243 k-points, 8 steps) to 3.8 min (30 atoms, 90 k-points, 9 steps) on 16 vCPUs, summing to 10 min.", "r²SCAN single point with band energies, 2 runs (15 atoms, 525 k-points, spin-polarised): 19 s (bands at 32 k-points) and 26 s (bands at 117 k-points) on 16 vCPUs (AMD EPYC).", "r²SCAN single point with density of states (15 atoms, 100 k-points, 800-point k-mesh for the density of states, spin-polarised): 14 s on 16 vCPUs (AMD EPYC).", "r²SCAN+SOC single point with density of states (15 atoms, 100 k-points, 800-point k-mesh for the density of states): 82 s on 16 vCPUs (AMD EPYC).", "Together these used 8.7 vCPU-hours."]}}